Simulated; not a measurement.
{"formula": "NaBeScTe3", "space_group": "Cmcm", "property": "spin–orbit splittings at the band edges", "method": {"name": "r²SCAN with spin–orbit coupling", "program": "dft", "known_error": "In our tests on 11 semiconductors with no atom heavier than tellurium, r²SCAN's split-off energies were typically 5% under the measured ones (in Carrier and Wei, arXiv:cond-mat/0403409), while its gaps are usually too narrow, and its spin splittings have had only one test against measurement (Sakano et al., arXiv:1205.3005)."}, "notes": ["The bands, and so the gap, were made self-consistent with spin–orbit coupling, with no atom moved.", "The crystal has an inversion, which with time reversal keeps every level twofold, so no band's spins are split.", "Coordinates of k are in the reciprocal axes of the conventional cell.", "The remaining notes are on the crystal's structure and ground state.", "Without spin–orbit coupling, a narrow gap in r²SCAN+rVV10 of a compound of Sb, Te, Hg or Tl can be too wide as well as too narrow.", "With spin–orbit coupling a gap in r²SCAN+rVV10 is usually too narrow, so it needn't be nearer the real one than the gap without."], "values": {"r²SCAN_gap_without_the_coupling_eV": 1.1, "r²SCAN_gap_with_the_coupling_eV": 0.85, "valence_top_at": "Γ", "conduction_bottom_at": "zone-boundary point k = (0, 1, 0)", "valence_spin_splitting_meV": 0, "valence_spin_splitting_coefficient_α_eV_Å": 0, "conduction_spin_splitting_meV": 0, "conduction_spin_splitting_coefficient_α_eV_Å": 0}, "structure": {"cell": {"a": 4.071, "b": 14.332, "c": 11.04}, "sites": [["Na", "4c", 0, 0.2438, 0.25], ["Be", "4c", 0, 0.5316, 0.25], ["Sc", "4a", 0, 0, 0], ["Te", "4c", 0, 0.9252, 0.25], ["Te", "8f", 0, 0.367, 0.5706]], "relaxed_in": "r²SCAN+rVV10", "starting_structure": "a calculated one from the Open Quantum Materials Database"}, "ground_state": {"method": "r²SCAN+rVV10", "program": "dft", "energy_above_hull_meV_per_atom": 61, "magnetic_order": "none"}, "notes_on_the_results": {"notes": ["Without the coupling, neither edge is a threefold level that lies clear of the other bands, so no split-off energy is given."]}, "run_times": {"this_property": ["r²SCAN single point, 2 runs (12 atoms): 10 s (40 k-points) and 26 s (144 k-points) on 4 vCPUs (Intel Xeon).", "r²SCAN single point with band energies, 2 runs (12 atoms, 40 k-points): 9 s (bands at 8 k-points) and 19 s (bands at 52 k-points) on 4 vCPUs (AMD EPYC).", "r²SCAN+SOC single point with band energies (12 atoms, 40 k-points, with a search for the band edges over many further k-points): 10 s on 16 vCPUs (AMD EPYC).", "Together these used 6.9 vCPU-minutes."]}}